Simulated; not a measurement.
{"formula": "Rb4Au2SbP", "space_group": "Amm2", "property": "refractive index and optical absorption", "method": {"name": "r²SCAN+rVV10 by independent particles, moved to HSE06's gap, without excitons, local fields, phonons or spin–orbit coupling", "program": "dft", "known_error": "In our tests on 54 crystals with direct gaps over 1.2 eV, it missed the refractive index measured below the gap by 3% on average, while Abbe numbers were about a quarter too high, and absorption near the edge was often only half the measured."}, "notes": ["If p, d or f levels of Au and Sb form a band edge, spin–orbit coupling mixes them, which can brighten a weak or forbidden transition, though not one that parity forbids, and can shrink the spread between polarisations.", "The onsets share the error of HSE06's gap. In our tests on 150 semiconductors to which it gave 1 to 4 eV, HSE06 missed the measured gap by 0.3 eV on average, and was up to about 1 eV too narrow in ionic ones.", "The remaining notes are on the crystal's structure and ground state.", "The gap in r²SCAN+rVV10 is typically 20 to 30% too narrow, by our tests."], "caution": "Some of these results are doubtful; see the notes after them.", "structure": {"cell": {"a": 6.64, "b": 10.563, "c": 7.681}, "sites": [["Rb", "4d", 0, 0.1638, 0], ["Rb", "4e", 0.5, 0.1742, 0.3189], ["Au", "4c", 0.2724, 0, 0.6826], ["Sb", "2a", 0, 0, 0.4281], ["P", "2b", 0.5, 0, 0.923]], "relaxed_in": "r²SCAN+rVV10", "starting_structure": "a calculated one from the Open Quantum Materials Database"}, "values": {"refractive_index_at_long_wavelengths": 2.58, "electronic_permittivity": 6.67, "refractive_index_at_589_nm": 3.25, "refractive_index_at_589_nm_by_polarisation": {"along a": 3.43, "along b": 2.81, "along c": 3.48}, "birefringence_at_long_wavelengths": 0.495, "birefringence_at_589_nm": 0.665, "abbe_number": null, "onset_of_direct_absorption_at_1_per_μm_eV": 2.11, "onset_above_band_gap_eV": 0.51, "onset_of_direct_absorption_at_10_per_μm_eV": 2.38, "direct_absorption_at_589_nm_per_μm": 0.8, "efficiency_of_an_ideal_solar_cell_0.5_μm_thick_by_direct_absorption_percent": 20.6}, "ground_state": {"method": "r²SCAN+rVV10", "program": "dft", "energy_above_hull_meV_per_atom": 4, "magnetic_order": "none"}, "notes_on_the_results": {"notes": ["Every transition is moved up by 0.34 eV, which makes the least direct gap 1.60 eV, as in HSE06. That is also its band gap.", "The transition across r²SCAN+rVV10's least direct gap, at Γ, is weak: its Kane energy 2|p|²/m is 0.41 eV, as a mean over polarisations (0.00 along a, 1.2 along b and 0.00 along c). The first transition at that point whose mean Kane energy is 1 eV or more lies 1.41 eV higher.", "Direct absorption that is under 1 per μm, but can still matter in a thick piece, begins at the least direct gap of 1.60 eV.", "Some polarisation reaches 1 per μm at 1.63 eV, and at 2.35 eV all of them do, a spread of 0.72 eV. By axis, it is first reached at 2.35 eV along a, 1.63 eV along b and 2.12 eV along c. In between, the strongest absorption falls back to 1.5 per μm, at 2.08 eV.", "Up to 9 eV, the mean ε₂, smoothed by 0.1 eV, has a peak of 11 at 3.4 eV.", "Light of 589 nm lies above the direct gap, so the index there is the real part of a complex one, which we haven't tested and which can change fast with the wavelength. The mean index rises by 0.4028 from 656 to 486 nm, for an Abbe number of 5.6, which doesn't count, since the crystal absorbs at or near those wavelengths.", "Sunlight (AM1.5G) offers 25.5 mA/cm² above the band gap of 1.60 eV, of which a film 500 nm thick on a mirror, with no reflection at its front, absorbs 17.3. With only the radiative loss of a perfect absorber with that gap, a film's efficiency would be 20.6%.", "Spin–orbit coupling, which is left out, narrows the least direct gap by 0.08 eV, and may move the onsets by as much."]}, "run_times": {"this_property": ["HSE06 single point with band energies (8 atoms, 64 k-points, bands at 1 k-point): 15 s on 16 vCPUs (AMD EPYC).", "r²SCAN+rVV10 single point with independent-particle optics (8 atoms, 72 k-points, 36-point k-mesh for the optics, 94 bands, k·p interpolation between the k-points): 41 s on 4 vCPUs (AMD EPYC).", "r²SCAN+rVV10 single point with independent-particle optics (8 atoms, 72 k-points, 1 k-point for the optics, 14 empty bands): 25 s on 4 vCPUs (AMD EPYC).", "Together these used 8.4 vCPU-minutes."]}}